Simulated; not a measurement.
{"formula": "Mg5Rh6Sn", "space_group": "Cmmm", "property": "electric field gradients and quadrupole couplings", "method": {"name": "r²SCAN", "program": "dft", "known_error": "In our tests on 74 crystals, 83 quadrupole couplings of various elements lay typically 10% from the measured ones, and within 25% four times in five, though small ones can be far off."}, "notes": ["The gradients are for atoms at rest. Vzz is the tensor's principal value of largest size. A coupling is the size of eQVzz/h, for the isotope's tabulated quadrupole moment Q (Stone, IAEA, INDC(NDS)-0833, 2021). A site's number counts its element's sites in the structure's order.", "Spin–orbit coupling is left out, which can move the gradients at and beside Sn. In our tests it moved some heavy elements' by next to nothing, and Bi's in Bi₂Se₃ by over half."], "caution": "Some of these results are doubtful; see the notes after them.", "values": {"sites": {"Mg1": {"Vzz_1e21_V_per_m2": 0.44, "asymmetry": 0.34, "Vzz_axis": "along c", "isotope": "25Mg", "quadrupole_coupling_size_MHz": 2.12, "highest_NQR_line_MHz": 0.622}, "Mg2": {"Vzz_1e21_V_per_m2": 0.07, "asymmetry": 0.53, "Vzz_axis": "along c", "isotope": "25Mg", "quadrupole_coupling_size_MHz": 0.335, "highest_NQR_line_MHz": 0.096}, "Mg3": {"Vzz_1e21_V_per_m2": -0.21, "asymmetry": 0.44, "Vzz_axis": "along c", "isotope": "25Mg", "quadrupole_coupling_size_MHz": 1.03, "highest_NQR_line_MHz": 0.298}, "Rh1": {"Vzz_1e21_V_per_m2": 0.61, "asymmetry": 0.73}, "Rh2": {"Vzz_1e21_V_per_m2": 0.75, "asymmetry": 0.08}, "Sn": {"Vzz_1e21_V_per_m2": -0.47, "asymmetry": 0.59}}}, "structure": {"cell": {"a": 4.401, "b": 13.174, "c": 6.207}, "sites": [["Mg", "2a", 0, 0, 0], ["Mg", "4i", 0, 0.3339, 0], ["Mg", "4j", 0, 0.33, 0.5], ["Rh", "4l", 0, 0.5, 0.2514], ["Rh", "8n", 0, 0.1659, 0.249], ["Sn", "2d", 0, 0, 0.5]], "relaxed_in": "r²SCAN", "starting_structure": "a calculated one from the Alexandria database"}, "ground_state": {"method": "r²SCAN", "program": "dft", "energy_above_hull_meV_per_atom": 0, "magnetic_order": "none"}, "notes_on_the_results": {"notes": ["At Mg2, a coarser mesh of k-points changes the gradient by 23%.", "At Mg3, a coarser mesh of k-points changes the gradient by 8%.", "At Rh1, Rh2 and Sn, a coarser mesh of k-points may change the gradient by up to a quarter, or by 0.04 × 10²¹ V/m² where it is small."]}, "run_times": {"this_property": ["r²SCAN single point with electric field gradients (12 atoms, 1,050 k-points): 16 s on 16 vCPUs (AMD EPYC).", "r²SCAN single point with electric field gradients (12 atoms, 480 k-points): 29 s on 4 vCPUs (AMD EPYC).", "Together these used 6.2 vCPU-minutes."]}}